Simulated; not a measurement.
{"formula": "AuGa2", "space_group": "Fm-3m", "property": "relaxed structure and ground state", "method": {"name": "HSEsol", "program": "dft", "in_general": "The crystal is relaxed with density functional theory in a plane-wave PAW code, using HSEsol, a hybrid of PBEsol with a quarter of exact exchange at short range, with spin. DFT starts from a learned potential's guess (PET-MAD or PET-OMat) where that lies near the starting structure, and from the starting structure too where the guess goes far. A few collinear magnetic orders are tried wherever a moment survives, and the relaxation keeps the starting symmetry unless such an order lowers it. All this is at 0 K, for perfectly ordered crystals, without zero-point energy, spin–orbit coupling, a Hubbard U or long-range dispersion forces. Here r²SCAN relaxes each crystal first and searches its magnetic orders. HSEsol then relaxes it again on a coarser k-mesh, and its energy is corrected to the usual mesh by the change that r²SCAN shows between the two. In HSE06, where we tested it, that leaves an error of about 2 meV per atom in an insulator, and up to 20 in a metal. Where both functionals give a crystal no moments and a gap of over 0.15 eV, and r²SCAN shows that the coarser mesh displaces its structure, that is corrected in the same way.", "caveats": ["HSEsol keeps HSE06's screening length, which HSE06's authors chose partly by its agreement with 13 solids' measured band gaps."]}, "notes": ["HSEsol began from r²SCAN's result, and ran on a coarser k-mesh. Its energy is corrected to the usual mesh by the change that r²SCAN shows between the two, which in a metal leaves it uncertain by 5 to 20 meV per atom."], "structure": {"cell": {"a": 6.046}, "sites": [["Au", "4a", 0, 0, 0], ["Ga", "8c", 0.25, 0.25, 0.25]], "relaxed_in": "HSEsol", "starting_structure": "a measured one from the Crystallography Open Database", "before_relaxation": {"space_group": "Fm-3m", "cell": {"a": 6.063}, "sites": [["Au", "4a", 0, 0, 0], ["Ga", "8c", 0.25, 0.25, 0.25]]}}, "values": {"volume_Å3_per_atom": 18.41, "density_g_per_cm3": 10.11, "formation_energy_eV_per_atom": -0.239, "band_gap_eV": 0.0, "magnetic_order": "none"}, "measured": ["Measured at an unlisted temperature: a = 6.063 Å (Wyckoff, Crystal Structures, volume 1, 1963; COD 9009000). The relaxed volume is 0.8% smaller."], "notes_on_the_results": {"notes": ["Relaxed AuGa₂: space group Fm-3m, 3 atoms in the primitive cell, 18.41 Å³ per atom, 10.11 g/cm³", "Neighbours: Au has 8 Ga at 2.62 Å [cube]. Ga has 4 Au at 2.62 Å and 6 Ga at 3.02 Å.", "Formation energy: −0.239 eV per atom, from fcc Au (space group Fm-3m) and α-Ga (space group Cmce).", "Magnetism: no moments. No lower state with moments came from a search in r²SCAN.", "r²SCAN had relaxed the crystal to 18.91 Å³ per atom.", "Band gap (HSEsol): none, so it is a metal."]}, "run_times": {"this_calculation": ["r²SCAN single point, 6 runs (3 atoms): from 3 s (8×8×8 k-mesh, spin-polarised, light settings) to 7 s (16×16×16 k-mesh) on 4 vCPUs, summing to 28 s.", "r²SCAN relaxation, 2 runs (3 atoms, 5 steps): 3 s (9×9×9 k-mesh) and 14 s (16×16×16 k-mesh) on 4 vCPUs.", "HSEsol relaxation (3 atoms, 7×7×7 k-mesh, 4 steps): 44 s on 16 vCPUs (AMD EPYC).", "Together these used 15 vCPU-minutes."]}}